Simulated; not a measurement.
{"formula": "Na2BaThF8", "space_group": "C2", "property": "refractive index and optical absorption", "method": {"name": "r²SCAN by independent particles, moved to HSE06's gap, without excitons, local fields, phonons or spin–orbit coupling", "program": "dft", "known_error": "In our tests on 54 crystals with direct gaps over 1.2 eV, it missed the refractive index measured below the gap by 3% on average, while Abbe numbers were about a quarter too high, and absorption near the edge was often only half the measured."}, "notes": ["The onsets rest on HSE06's gap, which is too narrow in such halides, and leave out excitons, which lower a real edge and so take back part of that error. In our tests on five, that gap lay from 1.5 eV under the measured edge of absorption to 0.3 above it.", "The remaining notes are on the crystal's structure and ground state.", "The gap of a halide in r²SCAN is typically 25 to 35% too narrow, by our tests.", "With spin–orbit coupling a gap in r²SCAN is usually too narrow, so it needn't be nearer the real one than the gap without."], "caution": "Some of these results are doubtful; see the notes after them.", "values": {"refractive_index_at_long_wavelengths": 1.46, "electronic_permittivity": 2.14, "refractive_index_at_589_nm": 1.47, "refractive_index_at_589_nm_by_polarisation": {"at 5° from c": 1.46, "nearly perpendicular to the bc plane": 1.47, "along b": 1.48}, "birefringence_at_long_wavelengths": 0.018, "birefringence_at_589_nm": 0.019, "abbe_number": 88, "onset_of_direct_absorption_at_1_per_μm_eV": 9.08, "onset_above_band_gap_eV": 0.16, "onset_of_direct_absorption_at_10_per_μm_eV": 9.32, "direct_absorption_at_589_nm_per_μm": 0, "efficiency_of_an_ideal_solar_cell_0.5_μm_thick_by_direct_absorption_percent": 0.0}, "structure": {"cell": {"a": 7.632, "b": 11.867, "c": 5.652, "beta": 130.31}, "sites": [["Na", "2a", 0, 0, 0], ["Na", "2b", 0, 0.1818, 0.5], ["Ba", "2a", 0, 0.4608, 0], ["Th", "2b", 0, 0.721, 0.5], ["F", "4c", 0.1272, 0.8686, 0.8481], ["F", "4c", 0.18, 0.2958, 0.4041], ["F", "4c", 0.2246, 0.576, 0.5157], ["F", "4c", 0.2315, 0.6306, -0.0135]], "relaxed_in": "r²SCAN", "starting_structure": "a calculated one from the Alexandria database"}, "ground_state": {"method": "r²SCAN", "program": "dft", "energy_above_hull_meV_per_atom": 13, "magnetic_order": "none"}, "notes_on_the_results": {"notes": ["Every transition is moved up by 1.35 eV, which makes the least direct gap 9.01 eV, as in HSE06. The band gap in HSE06 is 8.91 eV, and without phonons nothing is absorbed between the two.", "The transition across r²SCAN's least direct gap, at Γ, is allowed: its Kane energy 2|p|²/m is 1.41 eV, as a mean over polarisations. That is summed over the 2 transitions within about 0.03 eV of the lowest.", "Some polarisation reaches 1 per μm at 9.03 eV, and at 9.23 eV all of them do, a spread of 0.19 eV. The first polarisation lies along b and the last at 22° from c, 90° apart.", "Up to 16 eV, the mean ε₂, smoothed by 0.1 eV, has peaks of 1.6 at 9.6 eV and 2.5 at 12.7 eV.", "Spin–orbit coupling, which is left out, narrows the least direct gap by 0.18 eV, and may move the onsets by as much.", "The remaining notes are on the crystal's structure and ground state.", "The crystal's relaxation moved far from the starting structure."]}, "run_times": {"this_property": ["HSE06 single point with band energies (12 atoms, 36 k-points, bands at 5 k-points): 17 s on 16 vCPUs (AMD EPYC).", "r²SCAN single point with independent-particle optics (12 atoms, 90 k-points, 115 bands, k·p interpolation between the k-points): 86 s on 4 vCPUs (AMD EPYC).", "r²SCAN single point with independent-particle optics (12 atoms, 90 k-points, 1 k-point for the optics, 50 empty bands): 36 s on 4 vCPUs (Intel Xeon).", "Together these used 13 vCPU-minutes."]}}